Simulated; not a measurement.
{"material": "amorphous Si₂₃Ge₁₁Te₆₆", "family": "selector and phase-change alloys", "design": {"base": "Te", "second": "Ge", "second_percent": 11, "third": "Si", "third_percent": 23, "fourth": null, "fourth_percent": 0}, "nominal_atomic_percent": {"Ge": 11.0, "Si": 23.0, "Te": 66.0}, "method": "One cell of this glass, which learned potentials quenched from the melt and DFT then relaxed. One cell's values scatter about the glass's. The melts were cooled under a load, which was chosen to bring six trial glasses near their measured densities. So fast a quench leaves more disorder than a real glass has, and the composition may really crystallise or unmix. VASP then calculated the cells in r²SCAN+rVV10 at one k-point, without spin. A cell counts as relaxed if no force is over 0.15 eV/Å. A learned potential proposes how the ions follow a strain or a field, and directions in which it slides are pinned. That can leave one cell's modulus a fifth too high. The moduli are Voigt's averages, an upper bound. Neighbours are counted within 0.4 Å of the sum of their covalent radii but not across four-membered rings, and their means are over the atoms. The mean bond length averages each kind of bond's median. The formation energy is from the elements' crystals and molecules, whose runs had their own cutoff and k-meshes, with no correction. The electrons' responses are plain r²SCAN's. The spectrum is of independent electrons on a finer mesh, with the empty bands raised by HSE06's shift. Tauc's line is fitted where α is 100,000 to 400,000 per cm. The index is at 1550 nm, from that spectrum alone. The index leaves out the defects' absorption, below the Tauc gap or under 0.25 eV in r²SCAN. A nearly gapless cell's index can be a fifth from the others'.", "check_against_measurements": {"summary": "Against measurements on chalcogenide films and glasses, this method's mean error, and its root-mean-square error in a change, were: density 3% low and 4% (32 cases, and 1 with no value); Young's modulus 14% low and 20% (32 cases); index 7% high and 11% (18 cases); dielectric constant κ 4% high and 24% (8 cases, and 2 with no value); Tauc gap 22% low and 29% (27 cases). Over amorphous materials of all sorts, they were 1% high and 2% for 50 bond lengths, and 1% high and 13% for 53 coordination numbers. Between like materials the Tauc gap did no better than predicting no change. There were too few cases to judge dielectric constant κ. No formation energy or thermal conductivity was compared.", "properties": {"density": {"bar": "met", "least_change_taken_as_resolved": "10%"}, "Young's modulus": {"bar": "missed, with an error in a change of 20%, against a bar of 13% and 44% for predicting no change", "least_change_taken_as_resolved": "22%"}, "refractive index": {"bar": "missed, with an error in a change of 11%, against a bar of 3.5% and 22% for predicting no change", "least_change_taken_as_resolved": "13%"}, "mean bond length": {"bar": "missed, with an error in a change of 2.7% among films, against a bar of 2% and 22% for predicting no change", "least_change_taken_as_resolved": "4%"}, "mean coordination number": {"bar": "missed, with an error in a change of 13% (15% among films), against a bar of 10% and 69% for predicting no change", "least_change_taken_as_resolved": "17%"}}, "failed": {"Tauc gap, between like materials": "an error in a change of 29%, against a bar of 9% and 24% for predicting no change"}}, "atoms_in_the_cell": {"Ge": 11, "Si": 23, "Te": 66}, "density_g_per_cm3": 4.582, "youngs_modulus_gpa": 15.897, "mean_coordination": 2.7, "mean_bond_length_angstrom": 2.575, "formation_energy_ev_per_atom": 0.029, "bulk_modulus_gpa": 12.502, "shear_modulus_gpa": 6.171, "failures": [], "structure_from_the_learned_potential": {"cubic_cell_side_angstrom": 15.165, "positions_angstrom": {"Ge": [[6.271, 13.721, 2.781], [12.744, 10.447, 3.536], [14.241, 3.971, 11.032], [14.46, 3.568, 7.024], [10.757, 12.038, 9.392], [11.836, 1.52, 8.83], [13.499, 9.703, 1.221], [3.042, 14.844, 12.774], [15.126, 1.896, 3.049], [1.336, 3.91, 2.852], [3.532, 7.388, 12.418]], "Si": [[14.204, 2.184, 14.836], [1.63, 1.584, 7.152], [12.106, 2.439, 0.764], [0.799, 10.235, 13.326], [5.291, 4.346, 2.764], [4.719, 2.53, 7.439], [1.518, 9.066, 10.123], [10.445, 8.155, 2.259], [8.599, 6.204, 9.754], [2.351, 11.714, 12.381], [6.889, 3.888, 4.43], [8.794, 9.283, 11.48], [2.725, 9.851, 6.509], [5.656, 11.305, 5.237], [4.094, 11.3, 3.473], [13.886, 7.059, 3.67], [5.387, 7.327, 5.172], [0.321, 4.028, 14.129], [8.772, 4.72, 1.431], [9.882, 0.26, 13.579], [11.883, 12.833, 6.495], [6.58, 0.277, 13.231], [11.803, 5.121, 8.52]], "Te": [[7.319, 13.176, 5.118], [4.296, 6.661, 2.981], [13.009, 13.18, 8.745], [0.454, 5.565, 4.731], [13.402, 12.81, 4.452], [14.537, 9.499, 11.4], [14.993, 1.557, 8.91], [14.034, 1.237, 12.519], [3.736, 12.606, 14.18], [0.695, 10.068, 7.986], [11.327, 3.707, 10.557], [13.806, 8.926, 5.347], [13.927, 5.685, 13.16], [6.481, 4.085, 0.508], [2.118, 8.374, 14.394], [10.791, 14.936, 5.666], [5.241, 15.157, 11.174], [7.083, 5.713, 6.083], [5.037, 9.994, 1.545], [0.71, 0.402, 5.067], [10.872, 10.714, 11.659], [7.049, 9.22, 5.194], [11.691, 3.368, 6.703], [1.954, 10.166, 4.118], [1.754, 3.106, 12.199], [6.369, 7.304, 9.317], [4.297, 11.64, 7.303], [12.628, 2.586, 3.231], [7.076, 11.794, 1.18], [3.685, 10.112, 10.928], [9.16, 3.313, 3.494], [3.555, 2.608, 3.376], [5.336, 3.954, 9.448], [8.246, 13.48, 13.545], [6.973, 9.965, 13.154], [4.946, 0.677, 15.129], [10.293, 7.056, 8.067], [8.133, 3.72, 9.615], [11.025, 0.165, 0.647], [10.164, 10.348, 3.529], [2.212, 6.648, 10.287], [7.027, 0.831, 1.805], [3.695, 13.717, 3.033], [0.362, 0.448, 0.948], [2.637, 3.9, 6.941], [14.998, 7.618, 1.504], [6.36, 1.764, 5.678], [11.507, 6.242, 3.524], [14.217, 5.835, 8.612], [1.387, 13.546, 11.03], [5.999, 7.43, 13.46], [2.132, 4.815, 0.548], [3.651, 0.291, 7.947], [14.761, 11.571, 15.11], [3.97, 4.665, 12.941], [10.228, 10.978, 7.044], [9.286, 0.526, 7.947], [9.516, 6.901, 12.015], [11.516, 15.058, 11.648], [8.995, 13.914, 10.169], [11.359, 8.886, 0.015], [3.581, 7.528, 6.926], [8.19, 7.165, 1.749], [7.772, 9.7, 9.207], [8.297, 2.146, 13.138], [10.78, 4.437, 15.021]]}}, "structure_relaxed_by_dft": {"cubic_cell_side_angstrom": 15.292, "positions_angstrom": {"Ge": [[6.313, 13.814, 2.672], [12.778, 10.666, 3.459], [14.353, 3.881, 11.241], [14.393, 3.608, 6.86], [10.965, 11.934, 9.47], [11.834, 1.511, 8.845], [13.521, 9.898, 1.156], [3.462, 14.846, 12.809], [15.288, 1.936, 3.131], [1.372, 3.971, 2.98], [3.479, 7.465, 12.47]], "Si": [[14.328, 2.257, 15.022], [1.589, 1.62, 7.167], [12.251, 2.46, 0.849], [0.728, 10.346, 13.325], [5.383, 4.391, 2.794], [4.703, 2.655, 7.552], [1.478, 9.12, 10.104], [10.527, 8.19, 2.369], [8.646, 6.22, 9.887], [2.32, 11.808, 12.431], [6.922, 3.875, 4.518], [8.875, 9.291, 11.616], [2.802, 9.887, 6.541], [5.729, 11.366, 5.251], [4.207, 11.339, 3.479], [14.034, 7.199, 3.624], [5.466, 7.369, 5.27], [0.273, 4.13, 14.378], [8.88, 4.733, 1.522], [10.075, 0.287, 13.708], [11.971, 12.892, 6.586], [6.783, 0.331, 13.317], [11.852, 5.13, 8.596]], "Te": [[7.431, 13.201, 4.985], [4.373, 6.689, 3.081], [13.218, 13.084, 8.795], [0.542, 5.793, 4.739], [13.389, 13.009, 4.472], [14.618, 9.619, 11.372], [15.012, 1.665, 8.845], [14.157, 1.362, 12.675], [3.884, 12.578, 14.17], [0.704, 10.073, 7.921], [11.462, 3.674, 10.649], [13.917, 9.137, 5.228], [13.975, 5.684, 13.28], [6.583, 4.157, 0.546], [2.113, 8.569, 14.451], [10.836, 15.046, 5.924], [5.659, 15.211, 11.147], [7.09, 5.686, 6.208], [5.174, 10.013, 1.595], [0.822, 0.372, 5.058], [10.898, 10.806, 11.873], [7.125, 9.262, 5.294], [11.588, 3.372, 6.782], [2.093, 10.134, 4.121], [1.831, 3.133, 12.58], [6.43, 7.335, 9.439], [4.343, 11.722, 7.314], [12.755, 2.493, 3.331], [7.095, 11.935, 1.012], [3.629, 10.191, 10.937], [9.22, 3.356, 3.61], [3.62, 2.622, 3.179], [5.375, 4.045, 9.594], [8.411, 13.682, 13.831], [7.019, 10.014, 13.239], [4.993, 0.758, 15.087], [10.378, 7.11, 8.249], [8.151, 3.735, 9.778], [11.21, 0.172, 0.655], [10.19, 10.441, 3.563], [2.099, 6.695, 10.363], [7.0, 0.865, 1.795], [3.742, 13.747, 3.001], [0.407, 0.542, 0.984], [2.604, 3.925, 6.861], [15.052, 7.829, 1.414], [6.338, 1.786, 5.814], [11.675, 6.296, 3.607], [14.214, 5.879, 8.352], [1.493, 13.802, 11.2], [5.889, 7.588, 13.684], [1.844, 5.182, 0.744], [3.583, 0.461, 8.216], [14.694, 11.715, 15.002], [3.996, 4.821, 13.089], [10.347, 10.973, 7.062], [9.198, 0.427, 8.176], [9.57, 6.905, 12.153], [11.639, 15.112, 11.714], [9.294, 13.887, 10.347], [11.366, 8.876, 0.087], [3.648, 7.568, 7.017], [8.284, 7.177, 1.832], [7.915, 9.708, 9.308], [8.515, 2.198, 13.297], [10.936, 4.468, 15.274]]}}, "run_times": ["melt and quench on a learned NEP in LAMMPS, and an anneal on PET-MAD-S 1.6, 6 runs (100 atoms): 646 to 734 s each on 4 vCPUs (Intel Xeon).", "r²SCAN+rVV10 relaxation in VASP, 6 runs (100 atoms): 830 to 2,381 s each on 16 vCPUs (AMD EPYC, Intel Xeon).", "r²SCAN response to a field in VASP, 3 runs (100 atoms): 3,141 to 4,273 s each on 16 vCPUs (AMD EPYC).", "r²SCAN+rVV10 force constants in VASP, 3 runs (100 atoms): 737 to 939 s each on 16 vCPUs (AMD EPYC).", "r²SCAN+rVV10 elastic constants in VASP, 6 runs (100 atoms): 828 to 2,064 s each on 16 vCPUs (AMD EPYC, Intel Xeon).", "HSE06 levels in VASP, 4 runs (100 atoms): 173 to 218 s each on 16 vCPUs (AMD EPYC, Intel Xeon).", "r²SCAN optical spectrum in VASP, 4 runs (100 atoms): 732 to 1,085 s each on 16 vCPUs (AMD EPYC).", "r²SCAN response to a field in VASP, with no result: 398 s on 16 vCPUs (AMD EPYC)."]}